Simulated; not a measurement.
{"formula": "Ga3Sn", "space_group": "I4/mmm", "property": "relaxed structure and formation energy", "method": {"name": "r²SCAN", "program": "dft", "known_error": "On alloys and other crystals with few anions or none in our tests, it missed measured formation enthalpies by 0.05 eV per atom and volumes by 1.5% on average. Its competing phases and elements may have used any of our builds. Put on one zero, their energies agreed within 0.13 meV per atom in nine of ten, but about one magnetic run in fifty ended in another state."}, "notes": ["A learned potential took the relaxation's first steps, and DFT finished it. No distortion of lower symmetry was looked for, except any that an order of spins or orbitals brings, so the crystal may be unstable against one.", "The values with spin–orbit coupling rest on a further run, with no atom moved. All the others leave it out.", "The hull is built from a list of measured and predicted phases of these elements, in the same method. Most of those were relaxed by a learned potential and then loosely by DFT, which in a few left the potential's cell as it was.", "The states at the Fermi level are averaged over about 0.1 eV.", "A label such as Ga1 counts that element's sites, in the structure's order.", "The formation energy is relative to α-Ga and grey Sn.", "r²SCAN puts grey tin, the reference for Sn, about 0.1 eV per atom too far below white tin, the metal (against the real difference in Mehl et al., arXiv:2010.07168). So a metal's formation energy can be about 0.1 eV too high for each Sn atom, as our fit to measured intermetallics also finds, with a wide scatter. That changes its energy above the hull only where elemental Sn is a competing phase."], "values": {"formation_energy_eV_per_atom": 0.197, "energy_above_hull_meV_per_atom": 197, "cohesive_energy_eV_per_atom": 2.75, "band_gap_eV": 0.0, "states_at_fermi_level_per_eV_per_atom": 0.41, "unenhanced_sommerfeld_coefficient_mJ_per_K2_per_mol_of_atoms": 0.96, "density_g_per_cm3": 6.59, "volume_Å3_per_atom": 20.66, "magnetic_order": "none", "formation_energy_with_spin_orbit_eV_per_atom": 0.199, "band_gap_with_spin_orbit_eV": 0.0, "states_at_fermi_level_with_spin_orbit_per_eV_per_atom": 0.41, "dimensions_of_bonding": 3, "is_polar": false, "nearest_neighbours_Å": {"Ga–Ga": 2.9, "Ga–Sn": 2.9}, "neighbours": {"Ga1": "4 Sn at 2.90 Å and 8 Ga at 3.20 Å [cuboctahedron]", "Ga2": "8 Ga (4 at 2.90 and 4 at 3.20 Å) and 4 Sn at 3.20 Å [cuboctahedron]", "Sn": "12 Ga (4 at 2.90 and 8 at 3.20 Å) [cuboctahedron]"}, "lowest_mixture_of_other_formulas": [{"formula": "Ga", "share_of_atoms": 0.75}, {"formula": "Sn", "share_of_atoms": 0.25}], "energy_above_that_mixture_meV_per_atom": 197}, "structure": {"cell": {"a": 4.108, "c": 9.794}, "sites": [["Ga", "2a", 0, 0, 0], ["Ga", "4d", 0, 0.5, 0.25], ["Sn", "2b", 0, 0, 0.5]], "relaxed_in": "r²SCAN", "before_relaxation": {"source": "a calculated one from the Alexandria database", "space_group": "I4/mmm", "cell": {"a": 4.325, "c": 9.15}, "sites": [["Ga", "2a", 0, 0, 0], ["Ga", "4d", 0, 0.5, 0.25], ["Sn", "2b", 0, 0, 0.5]]}}, "notes_on_the_results": {"notes": ["Another structure of this formula, one from the Materials Project in space group Pm-3m, lies 8 meV per atom above the crystal.", "No lower state came from starting with parallel or opposed spins."]}, "run_times": {"relaxation_and_ground_state": ["The learned potential PET-MAD, first guess at the structure, which DFT may not use (4 atoms): 11 s on 4 vCPUs (AMD EPYC).", "r²SCAN single point, 9 runs: from 7 s (4 atoms, 400 k-points, light settings) to 15 s (8 atoms, 216 k-points, spin-polarised, light settings) on 4 vCPUs (Intel Xeon), summing to 83 s.", "r²SCAN single point (8 atoms, 256 k-points, spin-polarised, light settings): 5 s on 16 vCPUs (AMD EPYC).", "r²SCAN relaxation (4 atoms, 432 k-points, 11 steps): 19 s on 4 vCPUs (Intel Xeon).", "r²SCAN relaxation (4 atoms, 3,200 k-points, 11 steps): 30 s on 16 vCPUs (Intel Xeon).", "r²SCAN single point with band energies (4 atoms, 512 k-points, bands at 284 k-points): 17 s on 4 vCPUs (Intel Xeon).", "r²SCAN single point with density of states (4 atoms, 1,728 k-points): 19 s on 4 vCPUs (Intel Xeon).", "r²SCAN+SOC single point with density of states (4 atoms, 1,728 k-points): 8 s on 16 vCPUs (AMD EPYC).", "Together these used 21 vCPU-minutes."]}}